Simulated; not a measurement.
{"formula": "Sb2TeS2", "space_group": "C2/m", "property": "dielectric response", "method": {"name": "r²SCAN perturbation theory for the field, and r²SCAN+rVV10 finite displacements for the vibrations, at 0 K", "program": "dft", "known_error": "In our tests against measurements, in r²SCAN, electronic permittivities of main-group and closed-shell compounds were typically 4% too high (65 crystals), and static ones from 20 to 40 were 16% off (20, mostly measured at room temperature)."}, "notes": ["In our tests on crystals that have gaps under 1.5 eV and no Pb or Bi, the electronic permittivity was up to 40% off.", "The indices and the reflectance, at normal incidence, hold well below the gap and above the vibrations, and the polarisability is by Clausius and Mossotti's relation. A single permittivity is a mean over directions, and the single index and the reflectance follow from the mean electronic permittivity. The principal indices are listed lowest first, and the birefringence is their spread.", "Tensors have x along a and y in the plane of a and b, and a Born tensor is that of the atom at its site's listed position, with a row for each direction of the field. An element's sites are numbered in the structure's order.", "The listed frequencies are harmonic, at Γ and transverse, with each degenerate set given once. Stability away from Γ wasn't calculated.", "The values leave out spin–orbit coupling.", "The remaining notes are on the crystal's structure and ground state.", "Without spin–orbit coupling, a narrow gap in r²SCAN+rVV10 of a compound of Sb, Te, Hg or Tl can be too wide as well as too narrow.", "With spin–orbit coupling a gap in r²SCAN+rVV10 is usually too narrow, so it needn't be nearer the real one than the gap without."], "caution": "Some of these results are doubtful; see the notes after them.", "values": {"static_permittivity": 39.9, "electronic_permittivity": 11.8, "ionic_permittivity": 28.1, "refractive_index": 3.44, "principal_refractive_indices": [2.527, 3.448, 4.15], "birefringence": 1.623, "reflectance_below_the_gap": 0.302, "electronic_polarisability_Å3_per_formula_unit": 28.2, "static_permittivity_tensor": [[16.2, 0, -7.4], [0, 89.9, 0], [-7.4, 0, 13.6]], "electronic_permittivity_tensor": [[9.7, 0, -2.69], [0, 17.2, 0], [-2.69, 0, 8.57]], "born_charges_e": [{"site": "Sb1", "mean": 3.96, "tensor": [[3.94, 0, -0.92], [0, 6.71, 0], [-1.51, 0, 1.23]]}, {"site": "Sb2", "mean": 3.72, "tensor": [[1.75, 0, -1.89], [0, 6.08, 0], [-1.08, 0, 3.34]]}, {"site": "Te", "mean": -2.16, "tensor": [[-2.82, 0, 0.39], [0, -2.8, 0], [1.29, 0, -0.86]]}, {"site": "S1", "mean": -2.89, "tensor": [[-1.63, 0, 0.52], [0, -5.85, 0], [0.58, 0, -1.19]]}, {"site": "S2", "mean": -2.63, "tensor": [[-1.24, 0, 1.9], [0, -4.14, 0], [0.72, 0, -2.52]]}], "infrared_active_frequencies_cm-1": [47, 49, 73, 84, 112, 129, 156, 179, 201, 225, 286, 308], "permittivity_that_each_adds": [3.93, 0.23, 14.6, 0.94, 0.82, 0.81, 3.77, 0.16, 1.91, 0.31, 0.41, 0.15], "other_optical_frequencies_cm-1": [38, 50, 52, 55, 74, 89, 102, 105, 115, 177, 179, 202, 250, 280, 303], "highest_polar_longitudinal_frequency_cm-1": 321}, "structure": {"cell": {"a": 20.383, "b": 3.92, "c": 8.833, "beta": 121.27}, "sites": [["Sb", "4i", 0.1386, 0, 0.3839], ["Sb", "4i", 0.3423, 0, 0.1831], ["Te", "4i", 0.2728, 0, 0.7183], ["S", "4i", 0.0875, 0, 0.8503], ["S", "4i", 0.4202, 0, 0.5122]], "relaxed_in": "r²SCAN+rVV10", "starting_structure": "a calculated one from the Alexandria database"}, "ground_state": {"method": "r²SCAN+rVV10", "program": "dft", "energy_above_hull_meV_per_atom": 115, "magnetic_order": "none"}, "notes_on_the_results": {"notes": ["The least direct gap is only 0.64 eV in r²SCAN+rVV10, whose gaps are usually too narrow, so the electronic permittivity and the figures that grow with it may be too large. In our tests r²SCAN's ε∞ was 7% above measurement in GaAs, but 29% in Cu₂O, whose band edge has d states.", "Of the 28.1 that the ions add to the mean permittivity, 14.6 comes from the vibration at 73 cm⁻¹ (kinetic energy 57% Te and 40% Sb), 3.93 from that at 47 cm⁻¹ (87% Sb) and 3.77 from that at 156 cm⁻¹ (86% S). The polar vibrations' mean frequency, weighted by what each adds and taken over inverse squares, is 74 cm⁻¹.", "The lowest optical vibration's kinetic energy is 83% Sb and 13% Te, and the highest one's 83% S and 17% Sb.", "The structure's symmetry forbids piezoelectricity.", "The remaining notes are on the crystal's structure and ground state.", "The crystal's relaxation moved far from the starting structure.", "Another structure of this formula, one built by analogy with a form of Sb₂TeSe₂, in space group R3m, whose strongest bonds, judged by their lengths, form layers, lies 72 meV per atom below the crystal."]}, "run_times": {"this_property": ["r²SCAN+rVV10 finite-difference Γ-point phonons with their ground state (10 atoms, 160 k-points): 3.2 min on 16 vCPUs (Intel Xeon).", "r²SCAN DFPT permittivity and Born charges with their ground state (10 atoms, 160 k-points, 480-point k-mesh for the density and further k-points of its own for the field's response): 4.8 min on 16 vCPUs (AMD EPYC).", "Together these used 2.2 vCPU-hours."]}}